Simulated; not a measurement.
{"material": "amorphous Ca₀.₆Hf₀.₄O₁.₄ on InAs", "family": "amorphous insulators on silicon, germanium and other cubic channels", "design": {"channel": "InAs", "host": "Ca", "guest": "Hf", "share": 0.4, "nitrogen": 0}, "what": "one periodic stack of amorphous Ca₀.₆Hf₀.₄O₁.₄ and InAs(001), with two interfaces", "formula": "Ca39Hf26In48As40O103", "method": "A stack is periodic, with two abrupt interfaces on InAs(001), and has no native oxide, interlayer, hydrogen or fixed charge. Both of the channel's faces end in In. The insulator has just enough extra anions to take the electrons of the faces' cut bonds. The insulator was melted and quenched between the faces by the learned potential PET-MAD, with every mass set to 25 u, under restraints that keep the channel whole, its back bonds free of anions, the anions apart and the film unpolarised. Then r²SCAN relaxed it for up to about eight steps at one k-point, with the channel's inner planes held, and lined up the two sides by the potentials at their atoms. The insulator's edges are medians over 6 cells of the glass alone, which PET-MAD quenched and r²SCAN relaxed. They are from PBE0 with 1/ε∞ of exact exchange, in one snapshot of PET-MAD's zero-point and 300 K vibrations. The channel's edges are HSE06's at r²SCAN's lattice, with the valence edge raised as spin–orbit coupling raises r²SCAN's. The code is our DFT code, but for the channel's lattice and spin–orbit shift and the glass's ε∞, which are VASP's.", "check_against_measurements": {"summary": "This method failed its check, against internal photoemission from one group on 12 channels and photoemission from seven groups on silicon. Between channels, a change in the insulator's conduction edge over the channel's valence edge was 0.68 eV off (root mean square), where 0.5 was allowed and predicting no change gives 0.70. A change of insulator was 0.69 eV off for electrons, against 0.64, and 0.87 for holes, against 0.92. Without silica, both were about twice as far off as predicting no change. Against internal photoemission, the conduction edges of insulators other than silica lay 0.5 eV too low on silicon, on average, and 0.5 eV too high on germanium. Barriers for holes were 0.7 eV too high on average, and Al₂O₃'s and HfO₂'s on silicon 0.9 to 2.3 eV too high. Nine of the alloy channels weren't compared, SiGe among them. The channel's gap, which the barrier for electrons subtracts, is unchecked, as are the density, the permittivity and the bonds.", "properties": {}}, "caveats": ["The potential feels no long-range field, and it sets where the ions near the interface end up, and so the interface's dipole. Melting eight pairs again in r²SCAN moved their mean barriers by up to 0.7 eV, and the standard errors leave that out.", "A stack has a gap if r²SCAN gives it over 0.3 eV at its one k-point. The others are averaged in, and the mean is unsound if they are the majority.", "By our own rule, a cell is partly crystallised if its cations' strongest Bragg peak is over half a perfect crystal's. Glassy ones have 0.15 to 0.4 of it, and some lie between.", "The hybrid's gaps of these glasses can miss those of real films by about 2 eV either way. Silica's is 9.9 eV against a measured 8.9 (Afanas'ev and Stesmans, 2000)."], "this_stack": {"electron_barrier_ev": 3.395, "hole_barrier_ev": 2.324, "r2scan_gap_at_one_k_point_ev": 1.279}, "mean_of_all_stacks": {"electron_barrier_ev": 3.398, "hole_barrier_ev": 2.322, "percent_with_a_gap": 100.0}, "partly_crystallised": false, "strongest_bragg_peak_of_the_cations": 0.17, "mean_atom_of_the_channel_faces": {"bonds_to_insulator_anions": 2.312, "bonds_to_insulator_cations": 0.125, "bonds_along_the_face": 0.0, "share_with_under_four_bonds": 0.062}, "largest_force_left_ev_angstrom": 0.055, "quench_ps": 13.8, "structure_from_learned_potential": {"lattice_angstrom": [[12.219, 0.0, 0.0], [0.0, 12.219, 0.0], [0.0, 0.0, 36.507]], "sites_fractional": [["In", 0.9807, 0.9844, 0.423], ["In", 0.2366, 0.2237, 0.413], ["In", 0.0571, 0.5465, 0.4187], ["In", 0.2559, 0.7682, 0.4098], ["In", 0.5482, 0.0096, 0.4408], ["In", 0.7322, 0.2303, 0.4142], ["In", 0.5311, 0.5333, 0.4199], ["In", 0.7702, 0.7667, 0.4186], ["As", 0.1341, 0.3827, 0.3774], ["As", 0.3909, 0.1122, 0.3818], ["As", 0.1175, 0.8889, 0.3744], ["As", 0.3864, 0.6316, 0.3751], ["As", 0.6194, 0.3794, 0.3776], ["As", 0.8814, 0.1249, 0.3764], ["As", 0.626, 0.8877, 0.382], ["As", 0.888, 0.6259, 0.3791], ["In", 0.0031, 0.2547, 0.3345], ["In", 0.257, 0.0079, 0.335], ["In", 0.0018, 0.7528, 0.3339], ["In", 0.2586, 0.5047, 0.3339], ["In", 0.4927, 0.2486, 0.3357], ["In", 0.7513, 0.0018, 0.3352], ["In", 0.5087, 0.7603, 0.3349], ["In", 0.7538, 0.5018, 0.3359], ["As", 0.125, 0.125, 0.2929], ["As", 0.375, 0.375, 0.2929], ["As", 0.125, 0.625, 0.2929], ["As", 0.375, 0.875, 0.2929], ["As", 0.625, 0.125, 0.2929], ["As", 0.875, 0.375, 0.2929], ["As", 0.625, 0.625, 0.2929], ["As", 0.875, 0.875, 0.2929], ["In", 0.0, 0.0, 0.251], ["In", 0.25, 0.25, 0.251], ["In", 0.0, 0.5, 0.251], ["In", 0.25, 0.75, 0.251], ["In", 0.5, 0.0, 0.251], ["In", 0.75, 0.25, 0.251], ["In", 0.5, 0.5, 0.251], ["In", 0.75, 0.75, 0.251], ["As", 0.125, 0.375, 0.2092], ["As", 0.375, 0.125, 0.2092], ["As", 0.125, 0.875, 0.2092], ["As", 0.375, 0.625, 0.2092], ["As", 0.625, 0.375, 0.2092], ["As", 0.875, 0.125, 0.2092], ["As", 0.625, 0.875, 0.2092], ["As", 0.875, 0.625, 0.2092], ["In", 0.0, 0.25, 0.1673], ["In", 0.25, 0.0, 0.1673], ["In", 0.0, 0.75, 0.1673], ["In", 0.25, 0.5, 0.1673], ["In", 0.5, 0.25, 0.1673], ["In", 0.75, 0.0, 0.1673], ["In", 0.5, 0.75, 0.1673], ["In", 0.75, 0.5, 0.1673], ["As", 0.125, 0.125, 0.1255], ["As", 0.375, 0.375, 0.1255], ["As", 0.125, 0.625, 0.1255], ["As", 0.375, 0.875, 0.1255], ["As", 0.625, 0.125, 0.1255], ["As", 0.875, 0.375, 0.1255], ["As", 0.625, 0.625, 0.1255], ["As", 0.875, 0.875, 0.1255], ["In", 0.0101, 0.9924, 0.0842], ["In", 0.2507, 0.2519, 0.0806], ["In", 0.9975, 0.503, 0.0828], ["In", 0.249, 0.7522, 0.0829], ["In", 0.5062, 0.9952, 0.0828], ["In", 0.7389, 0.2613, 0.0849], ["In", 0.4903, 0.5061, 0.0833], ["In", 0.7438, 0.7595, 0.0837], ["As", 0.1275, 0.388, 0.0397], ["As", 0.3897, 0.1216, 0.0375], ["As", 0.1453, 0.8861, 0.0357], ["As", 0.3699, 0.6323, 0.0382], ["As", 0.6072, 0.3755, 0.0404], ["As", 0.8739, 0.1266, 0.0513], ["As", 0.6438, 0.8936, 0.0388], ["As", 0.873, 0.639, 0.0411], ["In", 0.9883, 0.2488, 0.0082], ["In", 0.3239, 0.9664, 0.991], ["In", 0.0175, 0.7544, 0.9984], ["In", 0.225, 0.5324, 0.9931], ["In", 0.5136, 0.2348, 0.9882], ["In", 0.7809, 0.0518, 0.9926], ["In", 0.5118, 0.7619, 0.0036], ["In", 0.7063, 0.5397, 0.0094], ["Ca", 0.4881, 0.1003, 0.5304], ["Ca", 0.2287, 0.5564, 0.731], ["Hf", 0.0885, 0.4643, 0.8087], ["O", 0.0266, 0.1269, 0.7533], ["O", 0.8842, 0.8504, 0.8749], ["Hf", 0.8395, 0.8371, 0.9259], ["Ca", 0.2752, 0.616, 0.4896], ["Hf", 0.4713, 0.3465, 0.5711], ["O", 0.8854, 0.862, 0.4482], ["O", 0.8294, 0.7909, 0.7826], ["O", 0.6102, 0.0966, 0.8811], ["O", 0.4795, 0.4926, 0.8151], ["O", 0.1466, 0.5201, 0.6118], ["Ca", 0.9414, 0.9443, 0.5836], ["Ca", 0.4515, 0.0827, 0.8074], ["O", 0.2156, 0.4436, 0.8394], ["Ca", 0.6236, 0.0656, 0.7053], ["Ca", 0.1819, 0.0029, 0.7729], ["Hf", 0.742, 0.3164, 0.9477], ["Ca", 0.9988, 0.4992, 0.5253], ["Ca", 0.2251, 0.2103, 0.6211], ["O", 0.4805, 0.0059, 0.7393], ["O", 0.7777, 0.5753, 0.8811], ["Hf", 0.0173, 0.2061, 0.8018], ["O", 0.0298, 0.2348, 0.5238], ["O", 0.196, 0.4641, 0.5224], ["Ca", 0.6986, 0.2927, 0.5068], ["O", 0.1542, 0.2193, 0.4611], ["O", 0.447, 0.5625, 0.4674], ["O", 0.2222, 0.8522, 0.5885], ["Hf", 0.4124, 0.8664, 0.7565], ["O", 0.2819, 0.8926, 0.7241], ["O", 0.3324, 0.0589, 0.6023], ["Hf", 0.0596, 0.0291, 0.9523], ["Ca", 0.7633, 0.3652, 0.6489], ["O", 0.0817, 0.6139, 0.9766], ["Hf", 0.2983, 0.9499, 0.4842], ["O", 0.4664, 0.7272, 0.5203], ["O", 0.9029, 0.5533, 0.5782], ["Hf", 0.5103, 0.2271, 0.6491], ["O", 0.749, 0.4014, 0.8349], ["O", 0.6511, 0.6211, 0.8151], ["O", 0.2076, 0.2703, 0.9125], ["O", 0.4557, 0.2443, 0.7833], ["Hf", 0.8614, 0.7104, 0.5571], ["Hf", 0.8831, 0.4576, 0.8619], ["Ca", 0.3832, 0.3499, 0.827], ["O", 0.6771, 0.1993, 0.6444], ["O", 0.3479, 0.2379, 0.6679], ["Ca", 0.0035, 0.7247, 0.7915], ["O", 0.1187, 0.1808, 0.9775], ["O", 0.7021, 0.5259, 0.6228], ["O", 0.9849, 0.8765, 0.9558], ["O", 0.6845, 0.135, 0.5358], ["O", 0.29, 0.5226, 0.942], ["Ca", 0.5253, 0.5905, 0.6189], ["O", 0.0912, 0.3383, 0.7737], ["Ca", 0.5168, 0.7585, 0.4627], ["Ca", 0.517, 0.6079, 0.7714], ["Ca", 0.5819, 0.9453, 0.9237], ["O", 0.9625, 0.6791, 0.517], ["Ca", 0.2524, 0.2808, 0.5151], ["O", 0.5937, 0.6325, 0.9748], ["O", 0.16, 0.4257, 0.6905], ["O", 0.9247, 0.1124, 0.9644], ["Hf", 0.3243, 0.7457, 0.6846], ["O", 0.2317, 0.0321, 0.9472], ["Hf", 0.5062, 0.209, 0.8944], ["O", 0.6148, 0.9026, 0.4832], ["O", 0.1429, 0.9732, 0.4622], ["Ca", 0.3478, 0.0353, 0.6929], ["O", 0.3647, 0.8533, 0.4437], ["Ca", 0.0574, 0.8115, 0.4905], ["O", 0.3718, 0.9438, 0.5388], ["Ca", 0.9865, 0.9815, 0.8489], ["O", 0.7381, 0.4824, 0.9541], ["Ca", 0.8088, 0.5124, 0.462], ["Hf", 0.0757, 0.0933, 0.4995], ["O", 0.0575, 0.9652, 0.5341], ["O", 0.5444, 0.2389, 0.7043], ["O", 0.8964, 0.3389, 0.9707], ["O", 0.8125, 0.4466, 0.5184], ["O", 0.8375, 0.6879, 0.9471], ["O", 0.5248, 0.2015, 0.5911], ["Ca", 0.7682, 0.7306, 0.8409], ["O", 0.1571, 0.6642, 0.4434], ["O", 0.3628, 0.4178, 0.7293], ["O", 0.2772, 0.1592, 0.7357], ["O", 0.4357, 0.2772, 0.5235], ["O", 0.1176, 0.5877, 0.7752], ["Ca", 0.2231, 0.1143, 0.8773], ["O", 0.9808, 0.34, 0.8359], ["O", 0.799, 0.3229, 0.59], ["O", 0.6664, 0.1256, 0.4523], ["Ca", 0.4636, 0.4777, 0.946], ["O", 0.1037, 0.0861, 0.5964], ["O", 0.4184, 0.0576, 0.4729], ["Hf", 0.7214, 0.8039, 0.7424], ["O", 0.3631, 0.3301, 0.9783], ["Hf", 0.6852, 0.6275, 0.9239], ["Hf", 0.7603, 0.4734, 0.5714], ["Ca", 0.5459, 0.565, 0.5217], ["Hf", 0.2724, 0.2123, 0.9571], ["O", 0.8439, 0.0851, 0.5966], ["O", 0.5711, 0.3192, 0.9376], ["O", 0.4218, 0.5158, 0.569], ["O", 0.4927, 0.3857, 0.6302], ["O", 0.5516, 0.3292, 0.8615], ["O", 0.3989, 0.6161, 0.6616], ["O", 0.0572, 0.2912, 0.6339], ["Ca", 0.9709, 0.2912, 0.4642], ["O", 0.9383, 0.0889, 0.4682], ["Ca", 0.8997, 0.9906, 0.7671], ["O", 0.8832, 0.1173, 0.8173], ["Ca", 0.1824, 0.4557, 0.8993], ["Ca", 0.9325, 0.5245, 0.9556], ["O", 0.6644, 0.6385, 0.4434], ["O", 0.2443, 0.6547, 0.56], ["Hf", 0.2557, 0.4959, 0.5711], ["O", 0.745, 0.9504, 0.9496], ["Ca", 0.1243, 0.7127, 0.6132], ["O", 0.0411, 0.9024, 0.7952], ["Ca", 0.6182, 0.8334, 0.5476], ["O", 0.3495, 0.9339, 0.8], ["O", 0.448, 0.878, 0.9666], ["O", 0.2438, 0.8027, 0.5055], ["Ca", 0.7388, 0.2224, 0.8485], ["Ca", 0.129, 0.2573, 0.7215], ["O", 0.9384, 0.7643, 0.6035], ["O", 0.8102, 0.8643, 0.5437], ["O", 0.8109, 0.2908, 0.9002], ["Hf", 0.406, 0.264, 0.7335], ["O", 0.2345, 0.0915, 0.5205], ["O", 0.9943, 0.4454, 0.9045], ["O", 0.7031, 0.6476, 0.5533], ["O", 0.3703, 0.6993, 0.7371], ["Ca", 0.9628, 0.2192, 0.5848], ["O", 0.2961, 0.3341, 0.5809], ["O", 0.3846, 0.8748, 0.6576], ["Hf", 0.2103, 0.0013, 0.5688], ["Hf", 0.6921, 0.1283, 0.5912], ["O", 0.5034, 0.0565, 0.6561], ["O", 0.9635, 0.5642, 0.8303], ["O", 0.9094, 0.4784, 0.6644], ["O", 0.7925, 0.3322, 0.4537], ["O", 0.5993, 0.9878, 0.5885], ["O", 0.7533, 0.7127, 0.7008], ["O", 0.0501, 0.0701, 0.9014], ["O", 0.6799, 0.7839, 0.9057], ["O", 0.5621, 0.5521, 0.8975], ["O", 0.1787, 0.6947, 0.674], ["Ca", 0.7743, 0.9978, 0.4936], ["Ca", 0.9902, 0.2586, 0.9177], ["Hf", 0.6104, 0.494, 0.8465], ["O", 0.6839, 0.1843, 0.9774], ["Hf", 0.4539, 0.9539, 0.6154], ["Hf", 0.3468, 0.7821, 0.5536], ["O", 0.9895, 0.4736, 0.4634], ["O", 0.4236, 0.1453, 0.9405], ["O", 0.1287, 0.117, 0.8253], ["O", 0.4701, 0.7982, 0.5919], ["Ca", 0.8292, 0.6384, 0.6507], ["O", 0.6107, 0.4115, 0.5494], ["Ca", 0.3458, 0.4373, 0.6672], ["O", 0.5659, 0.7903, 0.7602], ["O", 0.3861, 0.1709, 0.8588], ["O", 0.7518, 0.9575, 0.73], ["Hf", 0.0583, 0.4408, 0.65]]}, "structure_after_r2scan": {"lattice_angstrom": [[12.219, 0.0, 0.0], [0.0, 12.219, 0.0], [0.0, 0.0, 36.507]], "sites_fractional": [["In", 0.9759, 0.9724, 0.4249], ["In", 0.2255, 0.2118, 0.4136], ["In", 0.0424, 0.5256, 0.4214], ["In", 0.2473, 0.7499, 0.4103], ["In", 0.5444, 0.9932, 0.4412], ["In", 0.7264, 0.2291, 0.4138], ["In", 0.5359, 0.5164, 0.4196], ["In", 0.7665, 0.7524, 0.4194], ["As", 0.1326, 0.3761, 0.3778], ["As", 0.3853, 0.1052, 0.3826], ["As", 0.1149, 0.8804, 0.3755], ["As", 0.3869, 0.6219, 0.376], ["As", 0.6165, 0.3707, 0.3744], ["As", 0.881, 0.121, 0.3787], ["As", 0.6264, 0.8792, 0.3822], ["As", 0.8864, 0.6186, 0.3788], ["In", 0.0002, 0.2514, 0.3355], ["In", 0.2523, 0.0026, 0.3357], ["In", 0.9985, 0.7486, 0.3344], ["In", 0.2559, 0.5008, 0.3346], ["In", 0.4846, 0.2404, 0.3355], ["In", 0.7506, 0.0002, 0.3363], ["In", 0.5048, 0.756, 0.3358], ["In", 0.752, 0.4994, 0.3359], ["As", 0.125, 0.125, 0.2929], ["As", 0.375, 0.375, 0.2929], ["As", 0.125, 0.625, 0.2929], ["As", 0.375, 0.875, 0.2929], ["As", 0.625, 0.125, 0.2929], ["As", 0.875, 0.375, 0.2929], ["As", 0.625, 0.625, 0.2929], ["As", 0.875, 0.875, 0.2929], ["In", 0.0, 0.0, 0.251], ["In", 0.25, 0.25, 0.251], ["In", 0.0, 0.5, 0.251], ["In", 0.25, 0.75, 0.251], ["In", 0.5, 0.0, 0.251], ["In", 0.75, 0.25, 0.251], ["In", 0.5, 0.5, 0.251], ["In", 0.75, 0.75, 0.251], ["As", 0.125, 0.375, 0.2092], ["As", 0.375, 0.125, 0.2092], ["As", 0.125, 0.875, 0.2092], ["As", 0.375, 0.625, 0.2092], ["As", 0.625, 0.375, 0.2092], ["As", 0.875, 0.125, 0.2092], ["As", 0.625, 0.875, 0.2092], ["As", 0.875, 0.625, 0.2092], ["In", 0.0, 0.25, 0.1673], ["In", 0.25, 0.0, 0.1673], ["In", 0.0, 0.75, 0.1673], ["In", 0.25, 0.5, 0.1673], ["In", 0.5, 0.25, 0.1673], ["In", 0.75, 0.0, 0.1673], ["In", 0.5, 0.75, 0.1673], ["In", 0.75, 0.5, 0.1673], ["As", 0.125, 0.125, 0.1255], ["As", 0.375, 0.375, 0.1255], ["As", 0.125, 0.625, 0.1255], ["As", 0.375, 0.875, 0.1255], ["As", 0.625, 0.125, 0.1255], ["As", 0.875, 0.375, 0.1255], ["As", 0.625, 0.625, 0.1255], ["As", 0.875, 0.875, 0.1255], ["In", 0.0116, 0.9907, 0.0835], ["In", 0.2511, 0.2489, 0.0801], ["In", 0.9988, 0.5003, 0.0826], ["In", 0.2502, 0.7503, 0.0824], ["In", 0.5082, 0.9921, 0.0824], ["In", 0.7408, 0.2588, 0.0849], ["In", 0.4915, 0.5038, 0.0831], ["In", 0.7461, 0.7565, 0.0837], ["As", 0.1235, 0.3801, 0.0392], ["As", 0.3848, 0.1134, 0.0381], ["As", 0.1439, 0.8806, 0.0348], ["As", 0.3666, 0.624, 0.038], ["As", 0.6062, 0.3694, 0.0407], ["As", 0.8671, 0.1169, 0.0515], ["As", 0.6438, 0.887, 0.0379], ["As", 0.8707, 0.6321, 0.0411], ["In", 0.985, 0.2353, 0.0085], ["In", 0.3224, 0.959, 0.9893], ["In", 0.015, 0.7429, 0.999], ["In", 0.2221, 0.5203, 0.9925], ["In", 0.5079, 0.2282, 0.9899], ["In", 0.7774, 0.0406, 0.9919], ["In", 0.5093, 0.7524, 0.004], ["In", 0.7039, 0.5335, 0.009], ["Ca", 0.4776, 0.0678, 0.535], ["Ca", 0.2396, 0.5162, 0.7343], ["Hf", 0.0868, 0.4404, 0.8095], ["O", 0.0277, 0.1058, 0.7538], ["O", 0.8829, 0.8305, 0.8749], ["Hf", 0.8357, 0.8223, 0.9256], ["Ca", 0.2722, 0.5894, 0.4882], ["Hf", 0.4708, 0.3201, 0.5711], ["O", 0.8815, 0.8471, 0.4494], ["O", 0.8322, 0.7604, 0.7788], ["O", 0.5842, 0.0705, 0.8788], ["O", 0.4813, 0.4671, 0.8139], ["O", 0.137, 0.49, 0.6083], ["Ca", 0.9359, 0.9095, 0.5827], ["Ca", 0.4604, 0.0496, 0.8238], ["O", 0.214, 0.4187, 0.8403], ["Ca", 0.6289, 0.0372, 0.6998], ["Ca", 0.1851, 0.9793, 0.7735], ["Hf", 0.7371, 0.3048, 0.9484], ["Ca", 0.0105, 0.4715, 0.5286], ["Ca", 0.2215, 0.1795, 0.6189], ["O", 0.4746, 0.9925, 0.7325], ["O", 0.776, 0.5557, 0.8817], ["Hf", 0.0154, 0.1831, 0.8017], ["O", 0.0365, 0.2082, 0.5281], ["O", 0.202, 0.435, 0.5214], ["Ca", 0.6335, 0.2527, 0.4982], ["O", 0.1493, 0.1947, 0.4623], ["O", 0.4478, 0.5356, 0.4668], ["O", 0.2192, 0.8203, 0.5876], ["Hf", 0.4187, 0.8533, 0.7539], ["O", 0.2823, 0.8617, 0.7238], ["O", 0.3272, 0.0255, 0.602], ["Hf", 0.0564, 0.0135, 0.9536], ["Ca", 0.7499, 0.3364, 0.6493], ["O", 0.0782, 0.6025, 0.9768], ["Hf", 0.2942, 0.9261, 0.4843], ["O", 0.4651, 0.7026, 0.5188], ["O", 0.8966, 0.5222, 0.5791], ["Hf", 0.5044, 0.1917, 0.6485], ["O", 0.7458, 0.3857, 0.8336], ["O", 0.6426, 0.6104, 0.8194], ["O", 0.1886, 0.2584, 0.9173], ["O", 0.4596, 0.1911, 0.7886], ["Hf", 0.8579, 0.6745, 0.5551], ["Hf", 0.8806, 0.4399, 0.861], ["Ca", 0.3815, 0.3242, 0.8236], ["O", 0.672, 0.1613, 0.6453], ["O", 0.3418, 0.1962, 0.666], ["Ca", 0.0092, 0.702, 0.7871], ["O", 0.1214, 0.1547, 0.9843], ["O", 0.6973, 0.4939, 0.6189], ["O", 0.9798, 0.8633, 0.9565], ["O", 0.675, 0.1108, 0.5332], ["O", 0.2859, 0.5137, 0.9413], ["Ca", 0.5175, 0.551, 0.6238], ["O", 0.0929, 0.3152, 0.775], ["Ca", 0.5134, 0.7382, 0.4617], ["Ca", 0.5135, 0.6025, 0.776], ["Ca", 0.5783, 0.9246, 0.9237], ["O", 0.9619, 0.6487, 0.5161], ["Ca", 0.2543, 0.253, 0.5143], ["O", 0.5897, 0.6229, 0.9745], ["O", 0.1621, 0.4007, 0.6895], ["O", 0.9246, 0.1011, 0.9654], ["Hf", 0.321, 0.714, 0.6868], ["O", 0.2282, 0.0211, 0.9453], ["Hf", 0.5001, 0.196, 0.897], ["O", 0.6132, 0.8834, 0.4822], ["O", 0.1383, 0.9509, 0.4622], ["Ca", 0.3349, 0.9999, 0.6874], ["O", 0.3605, 0.8326, 0.4434], ["Ca", 0.0539, 0.786, 0.4889], ["O", 0.3675, 0.9136, 0.5385], ["Ca", 0.9854, 0.9605, 0.8487], ["O", 0.7354, 0.4708, 0.9551], ["Ca", 0.7987, 0.5049, 0.4758], ["Hf", 0.0738, 0.0738, 0.4994], ["O", 0.0537, 0.9398, 0.5336], ["O", 0.5405, 0.209, 0.7034], ["O", 0.8931, 0.3246, 0.9699], ["O", 0.8449, 0.3848, 0.523], ["O", 0.8336, 0.6737, 0.9472], ["O", 0.5213, 0.1757, 0.5908], ["Ca", 0.7809, 0.7052, 0.8386], ["O", 0.1483, 0.6448, 0.444], ["O", 0.3424, 0.3444, 0.7356], ["O", 0.272, 0.1107, 0.7361], ["O", 0.443, 0.2507, 0.5221], ["O", 0.1219, 0.5597, 0.7754], ["Ca", 0.2099, 0.1062, 0.8802], ["O", 0.9759, 0.3182, 0.8363], ["O", 0.7801, 0.2772, 0.5915], ["O", 0.6527, 0.1203, 0.45], ["Ca", 0.4589, 0.47, 0.9476], ["O", 0.0973, 0.0501, 0.5985], ["O", 0.4159, 0.034, 0.4746], ["Hf", 0.7266, 0.7787, 0.738], ["O", 0.3541, 0.3225, 0.9798], ["Hf", 0.6822, 0.613, 0.9235], ["Hf", 0.7614, 0.4296, 0.5681], ["Ca", 0.5395, 0.5387, 0.5221], ["Hf", 0.2651, 0.2009, 0.96], ["O", 0.838, 0.0516, 0.5922], ["O", 0.5644, 0.3094, 0.9388], ["O", 0.4227, 0.4882, 0.5711], ["O", 0.4907, 0.3543, 0.6315], ["O", 0.5542, 0.3071, 0.8621], ["O", 0.3912, 0.5723, 0.6682], ["O", 0.0589, 0.2646, 0.632], ["Ca", 0.9252, 0.2759, 0.4789], ["O", 0.9295, 0.0727, 0.4714], ["Ca", 0.9013, 0.9695, 0.7653], ["O", 0.8799, 0.0961, 0.8166], ["Ca", 0.1778, 0.4403, 0.8998], ["Ca", 0.9301, 0.5112, 0.9549], ["O", 0.663, 0.6247, 0.4434], ["O", 0.2438, 0.6231, 0.5577], ["Hf", 0.2561, 0.4667, 0.571], ["O", 0.7435, 0.9406, 0.9481], ["Ca", 0.1212, 0.6838, 0.6129], ["O", 0.0391, 0.8795, 0.795], ["Ca", 0.6103, 0.8153, 0.5453], ["O", 0.3634, 0.9135, 0.7995], ["O", 0.4454, 0.8663, 0.9664], ["O", 0.2401, 0.7767, 0.5046], ["Ca", 0.7305, 0.2086, 0.8467], ["Ca", 0.1468, 0.2366, 0.7237], ["O", 0.9342, 0.7306, 0.6021], ["O", 0.8003, 0.8277, 0.5439], ["O", 0.7994, 0.2731, 0.9004], ["Hf", 0.4112, 0.1968, 0.7383], ["O", 0.2327, 0.0649, 0.5217], ["O", 0.9893, 0.4297, 0.9039], ["O", 0.7173, 0.5904, 0.539], ["O", 0.3699, 0.6716, 0.7399], ["Ca", 0.9599, 0.1868, 0.5857], ["O", 0.2981, 0.3038, 0.579], ["O", 0.3855, 0.8349, 0.657], ["Hf", 0.2013, 0.9696, 0.5685], ["Hf", 0.6924, 0.1116, 0.5887], ["O", 0.4985, 0.0218, 0.6543], ["O", 0.9596, 0.5454, 0.829], ["O", 0.9056, 0.443, 0.6624], ["O", 0.7551, 0.3327, 0.4571], ["O", 0.5876, 0.9657, 0.5847], ["O", 0.7552, 0.6883, 0.6959], ["O", 0.0412, 0.0535, 0.9026], ["O", 0.6765, 0.7695, 0.9063], ["O", 0.5585, 0.5345, 0.8982], ["O", 0.1757, 0.6725, 0.6726], ["Ca", 0.7725, 0.9745, 0.4956], ["Ca", 0.9797, 0.2412, 0.9167], ["Hf", 0.6073, 0.4749, 0.8474], ["O", 0.6793, 0.174, 0.9778], ["Hf", 0.45, 0.9205, 0.614], ["Hf", 0.3438, 0.7529, 0.5526], ["O", 0.9759, 0.4523, 0.4658], ["O", 0.4185, 0.1366, 0.9441], ["O", 0.1247, 0.0938, 0.8266], ["O", 0.4694, 0.766, 0.5902], ["Ca", 0.8294, 0.6054, 0.6464], ["O", 0.6092, 0.3816, 0.5464], ["Ca", 0.3502, 0.3894, 0.6739], ["O", 0.5708, 0.7748, 0.7562], ["O", 0.3738, 0.1657, 0.8643], ["O", 0.757, 0.9326, 0.7273], ["Hf", 0.0571, 0.4121, 0.6492]]}, "definitions": "The barrier for holes is the channel's valence edge less the insulator's, and that for electrons is the insulator's conduction edge less the channel's. By our own rule, the glass's valence edge passes over one filled level for every 20 anions, which in oxides usually puts it 0.2 to 0.7 eV under the highest, and with nitrogen can put it further. Its conduction edge passes over up to as many empty levels that are spread over fewer than ten atoms.", "run_times": ["r²SCAN and HSE06 on the channel's crystal in our DFT code (8 atoms): 52 s on 16 vCPUs (AMD EPYC).", "melt, quench and vibrations of the glass with PET-MAD, 6 runs (108 atoms): 1,564 to 2,542 s each on 4 vCPUs (AMD EPYC).", "r²SCAN relaxation of the glass in our DFT code, 6 runs (108 atoms): 190 to 633 s each on 16 vCPUs (AMD EPYC, Intel Xeon).", "levels of the glass in our DFT code, once with HSE06 and twice with dielectric-dependent PBE0, 6 runs (108 atoms): 453 to 905 s each on 16 vCPUs (AMD EPYC, Intel Xeon).", "melt and quench of the insulator on the channel with PET-MAD, 10 runs (256 atoms): 740 to 1,369 s each on 16 vCPUs (AMD EPYC, Intel Xeon).", "r²SCAN relaxation of the stack in our DFT code, 10 runs (256 atoms): 409 to 1,221 s each on 16 vCPUs (AMD EPYC, Intel Xeon)."]}